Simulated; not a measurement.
{"formula": "EuGd(PO4)2", "space_group": "I-4m2", "property": "magnetic ground state among collinear orders", "method": {"name": "r²SCAN", "program": "dft", "known_error": "On compounds whose moments are Eu's in our tests, it told rightly whether a magnet has a net moment or is an antiferromagnet in 40 of 65, gave a net moment to 25 of the 51 antiferromagnets, and gave moments to all 6 that have no magnetic order. Its competing phases and elements may have used any of our builds. Put on one zero, their energies agreed within 0.13 meV per atom in nine of ten, but about one magnetic run in fifty ended in another state."}, "notes": ["The moments are spins alone, and a site's is that within a sphere whose radius is about 0.4 of its atom's shortest bond.", "r²SCAN puts Eu's filled 4f levels too high, which narrows the gap of a compound of divalent Eu or closes it, and its volume can be 5% too small. It also binds trivalent Eu too weakly, by about 0.6 eV for each Eu atom beyond its usual error, in our test against measurement.", "Beside the open 4f shell of trivalent Ce, Eu or Yb, the gap in r²SCAN usually opens at the 4f levels, and was 4 to 8 times too narrow in our tests on five oxides."], "caution": "Some of these results are doubtful; see the notes after them.", "values": {"magnetic_order": "ferromagnetic", "kind_of_order_is_decided_in_this_method": false, "net_moment_μB_per_formula_unit": 13.0, "magnetisation_T": 1.01, "site_moments_μB": {"Eu": 5.96, "Gd": 6.89}, "list_of_orders_from_another_structure_or_filling": [{"order": "spins opposed in 5/8 of the Eu–Gd pairs at 3.82 Å, 3/4 of the Eu–Eu pairs at 5.82 Å and 3/4 of the Gd–Gd pairs at 5.82 Å", "energy_meV_per_magnetic_atom": -92}, {"order": "spins opposed in half of the Eu–Gd pairs at 3.82 Å, half of the Eu–Eu pairs at 5.82 Å and half of the Gd–Gd pairs at 5.82 Å", "energy_meV_per_magnetic_atom": -11.7}, {"order": "spins opposed in half of the Eu–Gd pairs at 3.82 Å, all of the Eu–Eu pairs at 5.82 Å and all of the Gd–Gd pairs at 5.82 Å", "energy_meV_per_magnetic_atom": -10.5}, {"order": "parallel spins", "energy_meV_per_magnetic_atom": 0}, {"order": "Eu opposed to Gd (spins opposed in all of the Eu–Gd pairs at 3.82 Å, none of the Eu–Eu pairs at 5.82 Å and none of the Gd–Gd pairs at 5.82 Å)", "energy_meV_per_magnetic_atom": 82}]}, "structure": {"cell": {"a": 7.013, "c": 6.115}, "sites": [["Eu", "2a", 0, 0, 0], ["Gd", "2c", 0, 0.5, 0.25], ["P", "2b", 0, 0, 0.5], ["P", "2d", 0, 0.5, 0.75], ["O", "8i", 0.1731, 0, 0.6557], ["O", "8i", 0.3277, 0, 0.0934]], "relaxed_in": "r²SCAN", "starting_structure": "a calculated one, made by putting other elements into a structure from the Materials Project or the Crystallography Open Database and relaxing it with the learned potential PET-OMat"}, "ground_state": {"method": "r²SCAN", "program": "dft", "energy_above_hull_meV_per_atom": 3}, "notes_on_the_results": {"notes": ["By their coarse meshes of k-points, the list's energies can be several meV off.", "Its Eu has a moment of about 6 μB, which marks it as trivalent, or nearly so. The real trivalent ion has no moment in its ground state, since its orbital moment, which is left out here, cancels its spin. r²SCAN also puts its one empty majority-spin 4f level at or just above the Fermi level, which closes any real gap or makes it far too narrow.", "The magnetic order is undecided, since the lowest states are too close to rank with confidence. One of them has opposed spins and no net moment, and the values are for another.", "This is the lowest state found from nine collinear starts. The list's distances and energies, per Eu or Gd atom, are from rougher runs with fewer k-points, on the structure to which parallel spins first relaxed. With the two compared states relaxed and with the full k-points, the best other state (spins opposed in half of the Eu–Gd pairs at 3.82 Å, all of Eu–Eu at 5.82 Å and all of Gd–Gd at 5.82 Å) lies 0.1 meV per Eu or Gd atom higher. The list leaves out further states, from −10.3 up.", "Parallel spins gain 94 meV per Eu or Gd atom by a distortion that changes the crystal's symmetry, to which an opposed order led, and the comparison allows for that. Much of that gain may come from another filling of the f orbitals, and not from the atoms' moves.", "A distortion to a lower symmetry shifts atoms by up to 0.02 Å, which is averaged out in the structure that is given. Before that averaging, Eu has 8 O at 2.36 to 2.46 Å.", "The list is from before parallel spins gained 94 meV per Eu or Gd atom, so its differences hold much of that gain, and aren't couplings of the spins."]}}